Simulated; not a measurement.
{"formula": "C20H20N6O8Zn", "space_group": "P-1", "property": "Bader charges", "method": {"name": "r²SCAN+rVV10, with Bader's analysis of the density", "program": "our DFT code", "known_error": "In our tests on over 100 crystals, our DFT code's and VASP's mean charges of an element differed by 0.01 e in the median, and by about 0.3 e at most, in perchlorates, where our DFT code's match a calculation with all the electrons."}, "notes": ["Sites are numbered by element in the order of the structure's list, and are given only where an element's atoms differ by 0.05 e or more.", "A Bader charge is not an oxidation state: in a salt it's usually smaller, and in an alloy it also counts how the atoms share the space.", "Our own script averages the atoms' charges, and gives any maximum of the density on a bond between two like atoms of a non-metal or metalloid to those atoms.", "The remaining notes are on the crystal's structure and ground state.", "In a crystal of molecules, the gap in r²SCAN+rVV10 was typically 35 to 45% narrower than by G₀W₀ in our tests."], "structure": {"cell": {"a": 6.204, "b": 6.762, "c": 12.774, "alpha": 100.28, "beta": 92.47, "gamma": 113.64}, "sites": [["Zn", "1a", 0, 0, 0], ["C", "2i", 0.0348, 0.1084, 0.2419], ["C", "2i", 0.1303, 0.1495, 0.3475], ["C", "2i", 0.1885, 0.6779, 0.4054], ["C", "2i", 0.2122, 0.6582, 0.2062], ["C", "2i", 0.318, 0.6872, 0.3185], ["C", "2i", 0.3742, 0.2152, 0.3706], ["C", "2i", 0.401, 0.202, 0.1831], ["C", "2i", 0.4447, 0.2711, 0.6579], ["C", "2i", 0.4841, 0.2513, 0.4812], ["C", "2i", 0.4886, 0.7539, 0.7136], ["O", "2i", 0.0111, 0.4256, 0.8138], ["O", "2i", 0.1989, 0.8131, 0.9693], ["O", "2i", 0.2509, 0.2815, 0.9497], ["O", "2i", 0.3557, 0.7226, 0.1399], ["N", "2i", 0.166, 0.1297, 0.1605], ["N", "2i", 0.286, 0.7095, 0.5053], ["N", "2i", 0.3445, 0.2407, 0.5589], ["H", "2i", 0.0026, 0.6483, 0.3947], ["H", "2i", 0.0172, 0.1284, 0.4106], ["H", "2i", 0.1542, 0.9468, 0.7802], ["H", "2i", 0.114, 0.6735, 0.917], ["H", "2i", 0.1675, 0.339, 0.9049], ["H", "2i", 0.2527, 0.7717, 0.0336], ["H", "2i", 0.298, 0.6959, 0.699], ["H", "2i", 0.333, 0.2659, 0.7215], ["H", "2i", 0.3912, 0.2862, 0.9162], ["H", "2i", 0.5019, 0.2183, 0.1156]], "relaxed_in": "r²SCAN+rVV10", "starting_structure": "a measured one from the Crystallography Open Database"}, "values": {"mean_charges_e": {"Zn": 1.4, "C": 0.51, "O": -1.27, "N": -1.3, "H": 0.32}, "charges_of_unlike_sites_e": {"C1": 0.52, "C2": -0.02, "C3": 0.58, "C4": 1.76, "C5": -0.02, "C6": -0.02, "C7": 0.54, "C8": 0.58, "C9": 1.14, "C10": -0.01, "N1": -1.34, "N2": -1.27, "N3": -1.28, "H1": 0.12, "H2": 0.13, "H3": 0.09, "H4": 0.63, "H5": 0.63, "H6": 0.65, "H7": 0.11, "H8": 0.09, "H9": 0.64, "H10": 0.13}, "mean_basin_volumes_Å3": {"Zn": 9.0, "C": 8.6, "O": 16.6, "N": 14.3, "H": 4.0}}, "ground_state": {"method": "r²SCAN+rVV10", "program": "our DFT code", "energy_above_hull_meV_per_atom": 184, "magnetic_order": "none"}, "run_times": {"this_property": ["Our DFT code, r²SCAN+rVV10 single point with Bader charges (55 atoms, 96 k-points): 35 s on 16 vCPUs (Intel Xeon)."]}}